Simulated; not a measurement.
{"formula": "ErPt3", "space_group": "Pm-3m", "property": "relaxed structure and ground state", "method": {"name": "r²SCAN", "program": "VASP 6.6.1", "in_general": "The crystal is relaxed with density functional theory in VASP, a plane-wave PAW code, using r²SCAN, a meta-GGA functional, with spin. DFT starts from a learned potential's guess (PET-MAD or PET-OMat) where that lies near the starting structure, and from the starting structure too where the guess goes far. A few collinear magnetic orders are tried wherever a moment survives, and the relaxation keeps the starting symmetry unless such an order lowers it. All this is at 0 K, for perfectly ordered crystals, without zero-point energy, spin–orbit coupling, a Hubbard U or long-range dispersion forces. VASP gives the energies, forces and stresses, and our own optimiser moves the atoms and the cell, with the stress corrected for the finite cutoff.", "caveats": ["Holding 4f in the core leaves false steps in formation energy. Beyond La's own error against measurement, our sesquioxides in plain r²SCAN are bound too weakly by 0.4 eV for each Pr, 0.2 for Nd and 0.1 for Sm, Gd or Lu, and too strongly by 0.1 for Tb to Er and 0.25 for Tm.", "The steps are smaller in halides and alloys. The energy above competing phases mostly cancels these steps. A frozen 4f shell overstates the lanthanides' contraction. In our r²SCAN tests against measured cells, insulators' volumes were typically 2% too large with Pr or Nd and 1 to 2% too small with Dy to Tm, against 0.5% too large with Y, La or Lu.", "Our PAW files hold the 4f electrons of Er in the core, as those of a trivalent ion, so its 4f moments and levels are left out unless a method treats that shell by name."]}, "notes": ["Er is calculated as trivalent, with its 4f electrons held in the core, so their moment and levels are left out.", "Holding 4f in the core leaves false steps in formation energy. Beyond La's own error against measurement, our sesquioxides in plain r²SCAN are bound too weakly by 0.4 eV for each Pr, 0.2 for Nd and 0.1 for Sm, Gd or Lu, and too strongly by 0.1 for Tb to Er and 0.25 for Tm. The steps are smaller in halides and alloys. The energy above competing phases mostly cancels these steps. A frozen 4f shell overstates the lanthanides' contraction. In our r²SCAN tests against measured cells, insulators' volumes were typically 2% too large with Pr or Nd and 1 to 2% too small with Dy to Tm, against 0.5% too large with Y, La or Lu."], "structure": {"cell": {"a": 4.068}, "sites": [["Er", "1a", 0, 0, 0], ["Pt", "3c", 0, 0.5, 0.5]], "relaxed_in": "r²SCAN", "starting_structure": "a measured one from the Crystallography Open Database", "before_relaxation": {"space_group": "Pm-3m", "cell": {"a": 4.052}, "sites": [["Er", "1a", 0, 0, 0], ["Pt", "3c", 0, 0.5, 0.5]]}}, "values": {"volume_Å3_per_atom": 16.83, "density_g_per_cm3": 18.57, "band_gap_eV": 0.0, "magnetic_order_without_4f_moments": "none"}, "measured": ["Measured at an unlisted temperature: a = 4.052 Å (Erdmann and Keller, Journal of Solid State Chemistry 7, 40, 1973; COD 1524324). The relaxed volume is 1.2% larger."], "notes_on_the_results": {"notes": ["Relaxed ErPt₃: space group Pm-3m, 4 atoms in the primitive cell, 16.83 Å³ per atom, 18.57 g/cm³", "Neighbours: Er has 12 Pt at 2.88 Å [cuboctahedron]. Pt has 4 Er at 2.88 Å and 8 Pt at 2.88 Å [cuboctahedron].", "Formation energy: −1.145 eV per atom, from hcp Er (space group P6_3/mmc) and fcc Pt (space group Fm-3m).", "Magnetism: no moments. No lower state came from starting with parallel spins. Er's 4f moment is left out, since its 4f electrons are held in the core.", "Band gap (r²SCAN): none, so it is a metal. The density of states at the Fermi level, averaged over about 0.1 eV, is 0.72 per eV per atom."]}, "run_times": {"this_calculation": ["The learned potential PET-OMat, first guess at the structure, which DFT may not use (4 atoms): 12 s on 4 vCPUs (Intel Xeon).", "VASP, r²SCAN single point, 3 runs (4 atoms, light settings): from 18 s (5×5×5 k-mesh, spin-polarised) to 44 s (500 k-points, spin-polarised) on 4 vCPUs (AMD EPYC), summing to 86 s.", "The learned potential PET-OMat, finite-difference Hessian to precondition DFT's relaxation, 2 runs (4 atoms): 7 to 9 s each on 4 vCPUs (Intel Xeon).", "VASP, r²SCAN relaxation (4 atoms, 250 k-points, 2 steps): 45 s on 4 vCPUs (AMD EPYC).", "VASP, r²SCAN relaxation (4 atoms, 13×13×13 k-mesh, 2 steps): 1.7 min on 16 vCPUs (Intel Xeon).", "VASP, r²SCAN single point with band energies (4 atoms, 686 k-points, bands at 78 k-points): 55 s on 4 vCPUs (AMD EPYC).", "Together these used 41 vCPU-minutes."]}}